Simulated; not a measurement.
{"formula": "FeTiO3", "space_group": "Pnma", "property": "electric field gradients and quadrupole couplings", "method": {"name": "r²SCAN+U (U = 2.5 eV on Fe and 1.4 eV on Ti)", "program": "dft", "known_error": "In our tests on 74 crystals, none a known magnet or with a U, 83 quadrupole couplings lay typically 10% from the measured ones, but small ones can be far off, and in four salts with nearly degenerate d orbitals Fe's Mössbauer splittings were mostly 1.6 to 3 times too large."}, "notes": ["The gradients are for atoms at rest. Vzz is the tensor's principal value of largest size. A coupling is the size of eQVzz/h, for the isotope's tabulated quadrupole moment Q (Stone, IAEA, INDC(NDS)-0833, 2021). A site's number counts its element's sites in the structure's order.", "The gradients are those of the magnetic state, whose order, uneven filling of the orbitals or slight distortion can give a site a gradient or an asymmetry that the structure's symmetry forbids. Where it makes a site's atoms differ, the largest is given. An NQR line leaves out the hyperfine field of that order, which would split it.", "The remaining notes are on the crystal's structure and ground state.", "In our tests on oxides, the gap in r²SCAN with a U missed measured ones by 0.5 eV on average, and was about as often too wide as too narrow.", "r²SCAN+U can choose the wrong magnetic order, or give one to a crystal that really has none."], "caution": "The crystal's structure or ground state is in some doubt; see the notes after the results.", "values": {"sites": {"Fe": {"Vzz_1e21_V_per_m2": 16.2, "asymmetry": 0.17}, "Ti": {"Vzz_1e21_V_per_m2": 2.38, "asymmetry": 0.8, "Vzz_axis": "at 73° to its shortest bond (to O)", "isotope": "49Ti", "quadrupole_coupling_size_MHz": 14.2, "highest_NQR_line_MHz": 2.84}, "O1": {"Vzz_1e21_V_per_m2": -1.74, "asymmetry": 0.77, "isotope": "17O", "quadrupole_coupling_size_MHz": 1.08, "highest_NQR_line_MHz": 0.296}, "O2": {"Vzz_1e21_V_per_m2": -1.99, "asymmetry": 0.18, "isotope": "17O", "quadrupole_coupling_size_MHz": 1.23, "highest_NQR_line_MHz": 0.366}}}, "structure": {"cell": {"a": 5.224, "b": 7.477, "c": 5.193}, "sites": [["Fe", "4c", 0.0374, 0.25, 0.5108], ["Ti", "4a", 0, 0, 0], ["O", "4c", 0.4395, 0.25, 0.6056], ["O", "8d", 0.1794, 0.5573, 0.6743]], "relaxed_in": "r²SCAN+U (U = 2.5 eV on Fe and 1.4 eV on Ti)", "starting_structure": "a calculated one from the Open Quantum Materials Database"}, "ground_state": {"method": "r²SCAN+U", "program": "dft", "energy_above_hull_meV_per_atom": 63, "magnetic_order": "antiferromagnetic"}, "notes_on_the_results": {"notes": ["The remaining notes are on the crystal's structure and ground state.", "The crystal lies 63 meV per atom above another structure of this formula, one from the Materials Project in space group P-1.", "The electrons with a U may settle in several states, and this is the lowest that a search found in this cell."]}, "run_times": {"this_property": ["r²SCAN+U single point with electric field gradients (20 atoms, 200 k-points, spin-polarised): 32 s on 16 vCPUs (AMD EPYC)."]}}